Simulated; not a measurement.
{"formula": "MgZn3Se4", "space_group": "P-43m", "property": "a calculation that gave no result", "of": {"calculation": "a search for hops corrected by DFT", "settings": {"ion": "Se", "by": "interstitial", "charge": 0, "directions": 3}}, "method": {"name": "a search for hops corrected by DFT, for the crystal as relaxed in r²SCAN", "program": "UPET 0.3.1, and the DFT code"}, "notes": ["The remaining notes are on the crystal's structure and ground state.", "The gap in r²SCAN is typically 20 to 30% too narrow, by our tests."], "structure": {"cell": {"a": 5.738}, "sites": [["Mg", "1a", 0, 0, 0], ["Zn", "3c", 0, 0.5, 0.5], ["Se", "4e", 0.2562, 0.2562, 0.2562]], "relaxed_in": "r²SCAN", "starting_structure": "an ordered model of a disordered alloy, made by putting other elements into a structure from the Materials Project or the Crystallography Open Database and relaxing it with the learned potential PET-OMat"}, "ground_state": {"method": "r²SCAN", "program": "dft", "energy_above_hull_meV_per_atom": 14, "magnetic_order": "none"}, "notes_on_the_results": {"notes": ["No barrier is given for interstitial Se in a neutral cell in all three directions, since one candidate hop's saddle wasn't reached or wasn't sought, and the learned potential's rough energy halfway along it leaves open that this hop gives a lower path. The search ran in the learned potential PET-MAD, in a supercell of 64 atoms that repeats every 11.5 Å, with the crystal's lattice held. The supercell is neutral, but its interstitial may pass charge to the crystal's bands, and a real one may be charged. As the potential relaxes it, without DFT, the interstitial can rest in several forms. Form A is a pair of Se atoms 2.40 Å apart that share one Se site. Form B, which is 0.52 eV higher, is at (0.27, 0.47, 0.47), with 1 Zn at 2.28 Å and 2 Se at 2.49 to 2.65 Å. Form C, which is 0.55 eV higher, is a pair of Se atoms 2.33 Å apart that share one Se site. Form D, which is 0.53 eV higher, is a pair of Se atoms 2.48 Å apart that share one Se site. Energies are counted from the interstitial's lowest form, and the potential's values, with the same correction for the cell's size, are in brackets. Those, and the lengths of the hops, come from structures that the potential relaxed and DFT didn't. The interstitial's hop calculated in r²SCAN is one from form A to form A, of 1.78 Å along ⟨110⟩, with its saddle at 0.38 eV (0.36). For the lowest interstitial and the saddle at 0.38 eV, DFT's energy is that of a structure which the potential relaxed and DFT didn't. The potential's own energies, on structures that it relaxed and DFT didn't, give 0.36 eV. Taken as they stand, DFT's give a path in all three directions at 0.38 eV, which includes −0.03 eV for the cell's size, from structures that the potential relaxed and DFT didn't. That figure fails a check, so it may be far off, and doesn't count as a value. The path also needs 1 other kind of hop, with a lower saddle, which only the potential calculated. For such a defect a potential can be much farther from DFT than for a simple ion in a salt. In the supercell the potential has 0.24 eV for the saddle that limits its own easiest path, and on the same structures, with no atom moved, a second potential, PET-OMat, has 0.14 eV."]}, "run_times": {"this_calculation": ["The learned potential PET-MAD, relaxations and nudged elastic bands for an interstitial's hops (65 atoms, at least 2 paths, minima and saddles relaxed again with 257 atoms): 2.9 min on 16 vCPUs (AMD EPYC).", "The learned potential PET-MAD, finite-difference Hessian to precondition DFT's steps, 2 runs (65 atoms): 68 to 79 s each on 4 vCPUs (AMD EPYC).", "r²SCAN single point, 2 runs (65 atoms, 1 k-point, spin-polarised): 20 to 21 s each on 16 vCPUs (AMD EPYC).", "Together these used 67 vCPU-minutes."]}}